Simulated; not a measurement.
{"material": "amorphous SiO₂/largely crystalline HfO₂ with an oxide layer of 75% Ge and 25% Ca", "family": "dipole layers between amorphous silica and largely crystalline hafnia", "design": {"dopant": "Ge", "codopant": "Ca", "share": 25}, "added_cations_1e14_per_cm2": {"Ca": 1.81, "Ge": 5.44}, "method": "Learned potentials made this structure. NEP89 quenched the two films, and PET-MAD relaxed them, and then, with every mass set to 25 u, melted the middle of the stack at 5000 K, held it at 3200 K for 4.5 ps, cooled it to 1400 K in 9 ps and then to 100 K, and relaxed it. r²SCAN at 500 eV (PAW, Γ point, dipole correction) then relaxed it for up to 12 steps, towards 0.12 eV/Å. Atoms tagged 0 stayed where the potentials put them, and those tagged 2 moved as one body. The undoped stacks' and crystalline oxides' values were calculated beforehand in the DFT code, with the same PAW files. A threshold shift is the vacuum step of a blank, which is the same stack with a layer of HfO₂, less this stack's.", "check_against_measurements": "This method missed its check: for six elements, differences between mean shifts were 0.32 V off, where 0.25 was allowed and predicting no change gives 0.44. That supports a large change's direction, and not its size. The other quantities are unchecked. No measured shift was compared for Ca. No measured shift was compared for Ge.", "limits": "There is no silicon channel, gate metal or fixed charge, and the layer was put at the interface by hand. The potentials have no explicit long-range electrostatics. PET-MAD's energies favour large dipoles more than r²SCAN's do, so it probably exaggerates differences between layers. The slab's free faces can set its gap. The melt's height is fixed by an assumed volume for each oxide, which the added thickness mostly repeats.", "note": "This is one small glass. Its step scatters from glass to glass by 0.6 to 1.2 V, depending on the layer, so only the mean of many is a prediction. A state's shares are as the DFT code divides it among the atoms, and another division would give other shares.", "zero_of_the_shifts": "The blank only adds HfO₂ to HfO₂, which should shift nothing, yet its vacuum step lies 0.26 ± 0.05 V from that of the stack with no layer, for an unknown cause. So the zero of these shifts is unsure by about that much, and those from the blank were mostly more negative than the measured ones. This layer's mean shift is negative from the blank and positive from the stack with no layer, so the calculation doesn't show which way it moves a threshold.", "threshold_shift_of_all_cells_V": {"mean": -0.26, "standard_error": 0.087, "cells": 128, "mean_from_the_stack_with_no_layer": 0.005}, "r2SCAN": {"vacuum_step_hafnia_less_silica_eV": -0.544, "slab_gap_eV": 3.729, "highest_filled_state_shares": {"O": 0.94, "Si": 0.0, "Hf": 0.06, "Ge": 0.0, "Ca": 0.0}, "lowest_empty_state_shares": {"O": 0.57, "Si": 0.03, "Hf": 0.15, "Ge": 0.17, "Ca": 0.08}, "threshold_shift_V": -1.133, "largest_force_left_eV_per_angstrom": 0.618, "dopants": {"Ca": {"effective_coordination_number": 3.73, "oxygen_bond_angstrom": 2.321, "share_of_its_oxygens_on_Si": 0.5, "share_of_its_oxygens_on_Hf": 0.33}, "Ge": {"effective_coordination_number": 4.49, "oxygen_bond_angstrom": 1.797, "share_of_its_oxygens_on_Si": 0.21, "share_of_its_oxygens_on_Hf": 0.71}}, "Si_O_Si_bridges": 43, "oxygens_on_one_Si": 10, "O_O_bonds": 0}, "structure_from_the_learned_potentials": {"cell_angstrom": [10.5, 10.5, 29.0], "elements": "O O O O Si O O Si Si Si O O Si O O O O Si Si O O O O O Si Si O Si O O O O O Si Si Si O Si Si Si Si O O O O O O Si O O O O O O O O O O Si Si Si O O Si O O Si O O O Si O O O Hf O O Hf O O O Hf O O Hf O Hf Hf O O O O Hf Hf Hf O O O Hf Hf O O O O O O O Hf Hf Hf Hf O O Hf Hf O O O O Hf O O Hf Hf O Hf O Hf O O O Hf O O O O O O Hf O O O O O O O O Ge O Ge O Ca O O O O O O Ge Ge O Ca O Ge O Ge", "tags": "0100101111100111011011101001101010000000011100100110101000010000011011102121121212222122211211122112222222111111122211111211211212121212222212111111111111111111111111", "positions_angstrom": [[6.782, 2.084, 7.456], [8.847, 8.481, 10.92], [2.41, 1.189, 8.253], [6.141, 0.869, 5.216], [1.14, 5.87, 12.06], [6.708, 7.78, 6.485], [5.29, 7.479, 12.186], [0.102, 0.832, 11.372], [10.359, 5.014, 9.739], [4.161, 1.242, 16.483], [3.294, 3.498, 12.704], [4.824, 8.987, 5.337], [7.979, 6.825, 6.903], [5.345, 2.252, 11.914], [4.569, 6.202, 9.827], [1.254, 5.374, 10.509], [10.348, 5.186, 8.138], [2.469, 0.394, 9.645], [8.39, 7.314, 9.865], [9.706, 1.882, 7.859], [1.476, 1.154, 10.63], [6.217, 9.465, 19.908], [9.279, 6.059, 10.277], [5.014, 4.557, 7.653], [5.236, 0.898, 10.998], [10.426, 5.354, 6.523], [1.465, 5.712, 6.071], [9.749, 3.485, 12.113], [2.124, 9.355, 9.298], [2.702, 5.34, 8.349], [9.847, 3.637, 10.472], [10.083, 3.88, 5.966], [10.366, 1.998, 12.451], [9.359, 0.531, 8.693], [7.016, 2.098, 5.843], [4.957, 0.007, 5.944], [5.346, 5.989, 5.395], [6.513, 0.741, 8.313], [1.21, 9.049, 7.977], [5.143, 7.518, 6.004], [9.977, 2.309, 6.312], [6.909, 6.846, 10.267], [0.165, 9.916, 12.1], [0.182, 4.695, 12.787], [9.336, 6.486, 6.027], [7.905, 10.429, 8.332], [3.858, 0.438, 10.41], [2.366, 6.455, 7.222], [0.948, 1.643, 5.977], [5.811, 10.257, 11.958], [6.235, 1.206, 9.802], [7.331, 5.355, 7.092], [0.419, 7.304, 12.074], [8.602, 1.874, 5.503], [4.051, 3.684, 10.082], [1.222, 7.476, 7.767], [6.362, 3.542, 5.443], [3.753, 7.246, 6.868], [2.174, 0.802, 6.657], [5.595, 6.389, 11.065], [5.979, 4.816, 6.373], [10.334, 9.829, 8.252], [5.356, 10.391, 7.542], [4.13, 4.898, 8.97], [1.809, 9.721, 6.629], [2.552, 6.115, 12.77], [4.531, 3.667, 11.654], [3.577, 0.885, 5.837], [9.4, 0.831, 10.276], [5.538, 4.929, 11.858], [9.873, 8.503, 12.236], [8.545, 7.534, 8.222], [7.7, 5.624, 21.957], [9.187, 9.783, 19.913], [2.449, 6.743, 22.254], [2.706, 6.901, 20.078], [5.719, 6.883, 20.178], [9.451, 1.492, 22.255], [9.678, 6.829, 20.062], [7.698, 8.15, 21.765], [6.431, 9.424, 14.206], [4.199, 4.159, 23.354], [4.19, 2.903, 21.771], [5.949, 8.116, 23.717], [2.448, 1.494, 22.255], [3.494, 8.958, 13.499], [5.951, 6.742, 22.249], [4.198, 9.408, 23.352], [2.452, 5.309, 23.784], [10.224, 7.922, 17.764], [4.083, 2.074, 15.042], [0.696, 8.15, 21.768], [7.535, 0.259, 19.478], [3.014, 7.197, 14.388], [5.798, 5.953, 18.539], [5.952, 5.308, 23.777], [0.697, 2.9, 21.773], [7.582, 2.324, 18.2], [4.41, 2.902, 19.556], [5.95, 1.492, 22.254], [9.45, 2.864, 23.725], [2.446, 8.116, 23.723], [5.949, 0.056, 23.78], [2.45, 0.058, 23.781], [4.198, 0.377, 21.962], [7.698, 2.9, 21.77], [5.188, 7.795, 17.867], [1.192, 4.596, 16.267], [7.867, 3.511, 19.729], [0.631, 2.685, 19.562], [4.475, 8.63, 19.663], [1.275, 5.702, 17.962], [0.152, 10.287, 15.865], [0.699, 9.405, 23.352], [7.7, 9.404, 23.35], [9.45, 0.055, 23.782], [1.252, 7.381, 15.292], [9.572, 2.136, 16.286], [4.129, 10.417, 18.802], [9.973, 8.443, 15.676], [2.37, 3.959, 19.907], [7.7, 0.375, 21.963], [6.121, 8.693, 16.12], [9.578, 6.018, 18.207], [9.448, 8.113, 23.72], [0.122, 8.585, 19.673], [7.668, 10.395, 17.397], [7.701, 4.158, 23.35], [6.047, 1.701, 20.166], [9.448, 5.307, 23.779], [2.054, 9.201, 19.41], [0.7, 4.156, 23.356], [2.49, 1.577, 20.006], [5.948, 2.867, 23.722], [4.483, 2.306, 17.672], [0.7, 0.373, 21.962], [0.701, 5.622, 21.963], [2.448, 2.867, 23.727], [9.451, 6.741, 22.25], [4.191, 8.152, 21.768], [5.087, 10.472, 16.273], [4.198, 5.626, 21.962], [5.931, 4.218, 19.761], [4.837, 7.4, 15.236], [7.149, 2.127, 15.338], [9.27, 1.886, 20.152], [9.78, 4.232, 19.3], [0.706, 1.351, 16.577], [9.839, 5.234, 16.231], [2.574, 5.49, 19.128], [7.681, 5.332, 18.224], [8.447, 3.988, 14.984], [1.168, 3.037, 17.533], [8.333, 3.409, 12.867], [2.556, 0.755, 16.845], [9.311, 8.458, 13.738], [7.998, 7.938, 16.159], [0.644, 0.815, 18.406], [5.183, 8.976, 13.085], [2.42, 0.266, 18.718], [4.021, 5.015, 18.243], [7.16, 1.221, 13.352], [2.904, 4.893, 15.17], [7.966, 1.471, 16.707], [1.371, 2.78, 15.045], [2.978, 3.263, 14.408]]}, "structure_after_r2SCAN": {"cell_angstrom": [10.5, 10.5, 29.0], "elements": "O O O O Si O O Si Si Si O O Si O O O O Si Si O O O O O Si Si O Si O O O O O Si Si Si O Si Si Si Si O O O O O O Si O O O O O O O O O O Si Si Si O O Si O O Si O O O Si O O O Hf O O Hf O O O Hf O O Hf O Hf Hf O O O O Hf Hf Hf O O O Hf Hf O O O O O O O Hf Hf Hf Hf O O Hf Hf O O O O Hf O O Hf Hf O Hf O Hf O O O Hf O O O O O O Hf O O O O O O O O Ge O Ge O Ca O O O O O O Ge Ge O Ca O Ge O Ge", "tags": "0100101111100111011011101001101010000000011100100110101000010000011011102121121212222122211211122112222222111111122211111211211212121212222212111111111111111111111111", "positions_angstrom": [[6.782, 2.084, 7.456], [8.836, 8.484, 10.867], [2.41, 1.189, 8.253], [6.141, 0.869, 5.216], [1.226, 5.998, 11.997], [6.708, 7.78, 6.485], [5.445, 7.496, 12.239], [0.068, 0.873, 11.367], [10.379, 5.066, 9.737], [4.214, 1.6, 16.252], [3.251, 3.65, 12.511], [4.824, 8.987, 5.337], [7.979, 6.825, 6.903], [5.337, 2.255, 11.889], [4.529, 6.195, 9.866], [1.259, 5.572, 10.432], [10.348, 5.186, 8.138], [2.443, 0.413, 9.663], [8.365, 7.3, 9.848], [9.706, 1.882, 7.859], [1.44, 1.207, 10.623], [6.264, 9.976, 19.588], [9.2, 6.008, 10.266], [5.014, 4.557, 7.653], [5.216, 0.854, 11.022], [10.426, 5.354, 6.523], [1.465, 5.712, 6.071], [9.875, 3.589, 12.141], [2.102, 9.37, 9.31], [2.702, 5.34, 8.349], [10.029, 3.667, 10.499], [10.083, 3.88, 5.966], [10.235, 2.008, 12.463], [9.359, 0.531, 8.693], [7.016, 2.098, 5.843], [4.957, 0.007, 5.944], [5.346, 5.989, 5.395], [6.513, 0.741, 8.313], [1.21, 9.049, 7.977], [5.143, 7.518, 6.004], [9.977, 2.309, 6.312], [6.862, 6.88, 10.19], [0.154, 9.935, 12.048], [0.439, 4.725, 12.765], [9.336, 6.486, 6.027], [7.905, 10.429, 8.332], [3.814, 0.438, 10.456], [2.366, 6.455, 7.222], [0.948, 1.643, 5.977], [5.832, 10.233, 11.957], [6.184, 1.18, 9.796], [7.331, 5.355, 7.092], [0.325, 7.31, 12.115], [8.602, 1.874, 5.503], [4.105, 3.645, 10.008], [1.222, 7.476, 7.767], [6.362, 3.542, 5.443], [3.753, 7.246, 6.868], [2.174, 0.802, 6.657], [5.599, 6.422, 11.069], [5.979, 4.816, 6.373], [10.334, 9.829, 8.252], [5.356, 10.391, 7.542], [4.13, 4.898, 8.97], [1.809, 9.721, 6.629], [2.651, 6.382, 12.6], [4.564, 3.676, 11.574], [3.577, 0.885, 5.837], [9.37, 0.858, 10.269], [5.577, 4.93, 11.819], [9.825, 8.546, 12.195], [8.545, 7.534, 8.222], [7.644, 6.032, 21.643], [9.313, 10.065, 19.567], [2.392, 7.151, 21.94], [2.309, 7.23, 19.787], [5.582, 7.304, 19.864], [9.394, 1.899, 21.941], [9.594, 7.211, 19.71], [7.642, 8.558, 21.451], [6.649, 9.735, 14.179], [4.142, 4.567, 23.04], [4.134, 3.31, 21.457], [5.892, 8.523, 23.403], [2.392, 1.902, 21.941], [3.578, 9.109, 13.375], [5.894, 7.149, 21.935], [4.141, 9.816, 23.038], [2.395, 5.717, 23.47], [10.429, 8.237, 17.48], [4.111, 2.296, 14.76], [0.639, 8.557, 21.454], [7.741, 0.654, 19.172], [3.142, 7.377, 14.263], [5.625, 6.33, 18.233], [5.895, 5.715, 23.464], [0.64, 3.308, 21.459], [7.605, 2.574, 17.874], [4.332, 2.95, 19.274], [5.893, 1.9, 21.94], [9.393, 3.272, 23.412], [2.39, 8.524, 23.409], [5.892, 0.464, 23.466], [2.393, 0.466, 23.468], [4.142, 0.785, 21.648], [7.642, 3.307, 21.456], [5.219, 8.323, 17.615], [0.995, 4.922, 15.884], [7.639, 3.874, 19.373], [0.513, 3.121, 19.196], [4.56, 9.173, 19.378], [1.031, 5.94, 17.61], [0.319, 10.527, 15.549], [0.642, 9.813, 23.039], [7.643, 9.812, 23.037], [9.393, 0.462, 23.468], [1.341, 7.554, 15.084], [9.533, 2.31, 15.82], [4.119, 11.141, 18.705], [10.139, 8.698, 15.513], [2.392, 4.295, 19.378], [7.643, 0.783, 21.65], [6.389, 9.132, 16.119], [9.367, 6.442, 17.842], [9.392, 8.521, 23.406], [0.271, 8.844, 19.379], [7.758, 10.667, 17.035], [7.644, 4.566, 23.036], [6.151, 2.128, 19.85], [9.391, 5.715, 23.466], [2.213, 9.578, 19.021], [0.643, 4.564, 23.043], [2.308, 1.962, 19.753], [5.891, 3.275, 23.408], [4.447, 2.8, 17.313], [0.643, 0.781, 21.648], [0.644, 6.03, 21.65], [2.391, 3.274, 23.413], [9.394, 7.149, 21.937], [4.134, 8.56, 21.454], [5.19, 10.857, 16.184], [4.141, 6.034, 21.649], [5.645, 4.536, 19.281], [5.105, 7.818, 14.953], [7.036, 2.474, 15.058], [9.197, 2.22, 19.84], [9.574, 4.591, 18.953], [0.707, 1.679, 16.199], [9.641, 5.556, 15.86], [2.424, 5.895, 18.704], [7.492, 5.618, 17.91], [7.979, 4.549, 14.749], [0.981, 3.385, 17.164], [8.429, 3.738, 12.795], [2.609, 1.106, 16.607], [9.224, 8.555, 13.676], [8.149, 8.051, 16.315], [0.601, 1.188, 18.053], [5.338, 8.969, 13.25], [2.356, 0.699, 18.42], [3.784, 5.924, 17.624], [7.307, 1.419, 13.16], [2.858, 5.096, 14.934], [7.947, 1.788, 16.349], [1.352, 2.925, 14.789], [2.95, 3.458, 14.223]]}, "run_times": ["melt and quench of 2 cells with the learned potential PET-MAD, 64 runs (166 atoms): 2,285 to 4,811 s each on 4 vCPUs (AMD EPYC, Intel Xeon).", "r²SCAN relaxation, 128 runs (166 atoms): 95 to 694 s each on 16 vCPUs (AMD EPYC, Intel Xeon).", "HSE06 single point, 4 runs (166 atoms): 393 to 558 s each on 16 vCPUs (AMD EPYC)."]}